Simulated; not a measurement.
{"property": "how strain changes a point defect's energies", "host": "B20 CoSi", "formula": "CoSi", "defect": "Ga on a site of Si", "symbol": "Ga_Si", "method": "Plane-wave PAW DFT, in a supercell of 128 sites with 4×4×4 k-points, Methfessel–Paxton smearing of 0.2 eV and the defect's own symmetry, at 0 K and without vibrations, dispersion or spin–orbit coupling. It started on that site and was rattled and relaxed, and no other site was searched. PBEsol relaxed the atoms to 0.005 eV/Å without strain, and to 0.01 at each strain of the series. r²SCAN and RPBE each moved the atoms again, without strain. Each method has its own lattice and elastic constants, and its cutoff's middle is 390 eV in PBEsol, 570 eV in r²SCAN and 390 eV in RPBE. Each relaxed cell was searched for lower electronic states of that symmetry. A strained one starts from the unstrained structure and magnetic order, so another form may come lower under strain. Dipoles come from the stress less the perfect supercell's, averaged over the defect's own symmetry.", "known_error": "On about 4×4×4 k-points the main method (PBEsol, or RPBE in Fe, Co and Ni) missed 63 measured volumes of solutes and vacancies in elemental metals by just over 25% of their mean size on average, with every clear sign right, which narrowly fails a mark that was set beforehand. It was worst in iron and for both vacancies that were checked, whose contractions came out about twice the measured ones. No compound was checked. The series' departures from straight lines depend on the k-mesh, and are unsure.", "definitions": "Strain and stress are positive in tension. The conventional cell's a lies along x and its b in the plane of x and y, and tensors are listed as xx, yy, zz, yz, xz and xy. The elastic dipole is minus the formation energy's slope in the strain, with the atoms' chemical potentials fixed. The relaxation volume is that energy's slope in the pressure, where 1 Å³ is 6.24 meV/GPa. It's the crystal's change of volume at a fixed number of sites. An atom's listed neighbours are only its nearest, and may leave out bonds that are over about a tenth longer. Under biaxial strain the crystal is a film on the named plane with a free face, and under uniaxial stress a bar along the named direction with free sides, both by linear elasticity.", "notes": [], "host_crystal": {"space_group": "P2_13", "a_b_c_Å": {"PBEsol": [4.385, 4.385, 4.385], "r²SCAN": [4.382, 4.382, 4.382], "RPBE": [4.458, 4.458, 4.458]}, "volume_per_atom_Å3": {"PBEsol": 10.54, "r²SCAN": 10.52, "RPBE": 11.08}, "bulk_modulus_GPa": {"PBEsol": 241, "r²SCAN": 246, "RPBE": 208}, "elastic_constants_in_PBEsol_GPa": {"C11": 406, "C12": 159, "C44": 131}}, "structure_in_PBEsol": {"point_group_within_0.04_Å": "3", "in_words": "One Ga has 7 Co at 2.36 to 2.46 Å, and lies on a site of Si, which in the perfect crystal has 7 neighbours at a mean 2.35 Å.", "nearest_atoms_Å": ["Ga 0.00 0.00 0.00", "Co 1.36 1.36 1.36", "Co -2.20 0.05 -0.89", "Co 0.05 -0.89 -2.20", "Co -0.89 -2.20 0.05", "Co -0.88 2.30 0.06", "Co 0.06 -0.88 2.30", "Co 2.30 0.06 -0.88"]}, "Bader_charges_and_volumes_in_PBEsol": "Ga +0.39 e and 10.5 Å³; the perfect host's Co -0.54 e and 11.1 Å³; the perfect host's Si +0.54 e and 10.0 Å³", "elastic_dipole_eV": {"PBEsol": [4.3, 4.3, 4.3, 0.8, 0.8, 0.8], "r²SCAN": [4.7, 4.7, 4.7, 0.8, 0.8, 0.8], "RPBE": [4.6, 4.6, 4.6, 0.8, 0.8, 0.8]}, "relaxation_volume_Å3": {"PBEsol": 2.9, "r²SCAN": 3.1, "RPBE": 3.6}, "slopes_of_the_formation_energy": {"meV_per_%_of_biaxial_strain": {"(0 0 1)": {"PBEsol": -52, "r²SCAN": -58, "RPBE": -56}}, "meV_per_%_of_strain_under_uniaxial_stress": {"[1 0 0]": {"PBEsol": -19, "r²SCAN": -21, "RPBE": -20}}}, "agreement_of_the_methods": "Each of the defect's volumes and slopes has 3 methods. Of the 3 that aren't close to zero, they agree on every sign, and their range is a median 10% of the largest size.", "series_in_PBEsol": {"hydrostatic_pressure": {"volume_change_%": [-1.5, 0.0, 1.5], "pressure_GPa": [3.76, 0.0, -3.48], "defect": {"change_in_formation_energy_meV": [66, 0, -65], "mean_distance_from_Ga_to_its_7_nearest_Co_Å": [2.396, 2.409, 2.423]}}, "biaxial_strain_on_(0 0 1)": {"strain_%": [-2.0, -1.0, 0.0, 1.0, 2.0], "stress_GPa": [-9.63, -4.6, 0.0, 4.21, 8.05], "volume_change_per_unit_strain": 1.22, "defect": {"change_in_formation_energy_meV": [114, 55, 0, -51, -99], "mean_distance_from_Ga_to_its_7_nearest_Co_Å": [2.388, 2.398, 2.409, 2.42, 2.432]}}, "uniaxial_stress_along_[1 0 0]": {"strain_%": [-1.0, 0.0, 1.0], "stress_GPa": [-3.31, 0.0, 3.02], "volume_change_per_unit_strain": 0.44, "defect": {"change_in_formation_energy_meV": [20, 0, -18], "mean_distance_from_Ga_to_its_7_nearest_Co_Å": [2.405, 2.409, 2.413]}}}, "run_times": ["PBEsol relaxation, in the DFT code (128 atoms): 26 s on 32 vCPUs (AMD EPYC).", "PBEsol relaxation and search for lower states of the perfect supercell, in the DFT code (128 atoms): 75 s on 32 vCPUs (AMD EPYC).", "PBEsol relaxation and search for lower states, in the DFT code (128 atoms): 244 s on 32 vCPUs (AMD EPYC).", "PBEsol relaxations and searches for lower states under strain of the perfect supercell, in the DFT code, 3 runs (128 atoms): 165 to 366 s each on 32 vCPUs (AMD EPYC).", "PBEsol relaxations and searches for lower states under strain, in the DFT code, 3 runs (128 atoms): 521 to 1,593 s each on 32 vCPUs (AMD EPYC).", "r²SCAN relaxation and search for lower states of the perfect supercell, in the DFT code (128 atoms): 139 s on 32 vCPUs (AMD EPYC).", "r²SCAN relaxation and search for lower states, in the DFT code (128 atoms): 758 s on 32 vCPUs (AMD EPYC).", "RPBE relaxation and search for lower states of the perfect supercell, in the DFT code (128 atoms): 73 s on 32 vCPUs (AMD EPYC).", "RPBE relaxation and search for lower states, in the DFT code (128 atoms): 283 s on 32 vCPUs (AMD EPYC)."]}